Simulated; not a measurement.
{"formula": "U5Mo10B24", "space_group": "Pmmn", "property": "orbital make-up of the electronic states", "method": {"name": "r²SCAN, with Löwdin's projections of the states", "program": "our DFT code", "known_error": "In our tests on 61 crystals, our DFT code and VASP agreed within 0.05 eV on a centre and 1 point on a share nine times in ten, but another choice of orbitals often changes a share by 10 to 60% of itself, and typically moves a centre by 0.1 eV, or by 0.3 for an early metal's d and 0.7 for a metal's p."}, "notes": ["Our DFT code projects the states on free atoms' orbitals, made orthogonal by Löwdin's method, and our own script averages over energy, so counts and shares are approximate.", "A shell's centre is the mean energy of the middle 80% of its filled states, over all its element's atoms, and its marks are the means around their 10% and 90% points. Its count includes its share of the bonds, so a formally empty shell has one too.", "Energies are from the Fermi level, and states are counted down to −12 eV, or −17 for U 6d, Mo 4d and B 2p. A shell may have gaps between its marks, so its centre is a mean and needn't be a level. Weight in a distant band can pull a mark far out, and the centre too.", "In reality the 5f states of U are much changed by spin–orbit coupling and by correlation, which are left out, so their figures are only a rough guide.", "Densities of states are of both spins, and are converged to about 5%, except beside narrow peaks and in dips. Those at the Fermi level are averaged over about 0.1 eV, so beside a steep edge they take in its tail.", "The rest of the states lies in shells that aren't named, such as most elements' outer s, or in no orbital, as between the atoms. Most metals' empty p shells aren't projected on, so their neighbours' counts and shares take in part of that weight.", "The d shell of U is wide enough to take in part of the neighbours' states, so its weight in the filled states and at the Fermi level can be too high.", "The remaining notes are on the crystal's structure and ground state.", "A partly filled 5f shell has several states in r²SCAN, and a calculation can end in one that is up to 0.1 eV per atom above the lowest, with another gap and another ranking of the magnetic orders. In our tests, r²SCAN's volumes for metals with moments on uranium ran from 4% too small to 7% too large.", "DFT can miss strong correlation in the 5f bands of uranium, so the real states at the Fermi level may be quite different.", "r²SCAN can give a metal moments that are too large, or that the real one lacks, and can choose the wrong order."], "caution": "The crystal's structure or ground state is in some doubt; see the notes after the results.", "structure": {"origin_choice": 2, "cell": {"a": 3.115, "b": 17.961, "c": 14.634}, "sites": [["U", "2a", 0.25, 0.25, 0.0188], ["U", "4e", 0.25, 0.5062, 0.8223], ["U", "4e", 0.25, 0.6363, 0.4761], ["Mo", "2b", 0.25, 0.75, 0.1584], ["Mo", "2b", 0.25, 0.75, 0.6571], ["Mo", "4e", 0.25, 0.0378, 0.3724], ["Mo", "4e", 0.25, 0.1627, 0.2238], ["Mo", "4e", 0.25, 0.1703, 0.7077], ["Mo", "4e", 0.25, 0.6061, 0.0349], ["B", "2a", 0.25, 0.25, 0.4572], ["B", "2a", 0.25, 0.25, 0.5796], ["B", "2b", 0.25, 0.75, 0.3595], ["B", "2b", 0.25, 0.75, 0.8344], ["B", "4e", 0.25, 0.0144, 0.5281], ["B", "4e", 0.25, 0.0206, 0.0208], ["B", "4e", 0.25, 0.0571, 0.6392], ["B", "4e", 0.25, 0.1055, 0.0847], ["B", "4e", 0.25, 0.1511, 0.863], ["B", "4e", 0.25, 0.1635, 0.3836], ["B", "4e", 0.25, 0.5734, 0.2978], ["B", "4e", 0.25, 0.6192, 0.19], ["B", "4e", 0.25, 0.6248, 0.6661], ["B", "4e", 0.25, 0.657, 0.891]], "relaxed_in": "r²SCAN", "starting_structure": "a measured one from the Crystallography Open Database"}, "values": {"filled_shells": {"U 6d": {"electrons_per_atom": 2.7, "centre_eV": -4.22, "lower_mark_eV": -10.3, "upper_mark_eV": -1.1}, "U 5f": {"electrons_per_atom": 2.9, "centre_eV": -0.98, "lower_mark_eV": -3.5, "upper_mark_eV": -0.1}, "Mo 4d": {"electrons_per_atom": 5.1, "centre_eV": -3.45, "lower_mark_eV": -7.9, "upper_mark_eV": -0.8}, "B 2p": {"electrons_per_atom": 2.3, "centre_eV": -4.84, "lower_mark_eV": -9.2, "upper_mark_eV": -1.9}}, "states_at_the_fermi_level_per_eV_per_atom": 0.38, "mean_states_per_eV_per_atom_in_ranges_from_the_fermi_level": {"−1.5 to 0 eV": 0.46, "−0.3 to 0 eV": 0.56, "0 to 0.3 eV": 0.36, "0 to 1.5 eV": 0.67}, "shares_at_the_fermi_level_percent": {"U 5f": 52, "Mo 4d": 30, "B 2p": 10, "U 6d": 5, "the rest": 3}, "states_at_the_fermi_level_per_eV_per_atom_of_its_element": {"U 6d": 0.15, "U 5f": 1.51, "Mo 4d": 0.44, "B 2p": 0.064}}, "ground_state": {"method": "r²SCAN", "program": "our DFT code", "energy_above_hull_meV_per_atom": 0, "magnetic_order": "antiferromagnetic"}, "notes_on_the_results": {"notes": ["Within 1.5 eV of the Fermi level the density of states, per eV and atom and averaged over about 0.1 eV, is highest (0.87) at the upper end of that range. Within 1.5 eV of the Fermi level it is lowest (0.31) at +0.10 eV.", "The remaining notes are on the crystal's structure and ground state.", "The ground state's moments on uranium are the spins alone, without the orbital moments that spin–orbit coupling brings. The real moments on uranium, and their order, may be quite different, and in many such metals they vanish."]}, "run_times": {"this_property": ["Our DFT code, r²SCAN single point with density of states (78 atoms, 99 k-points, 420-point k-mesh for the density of states, spin-polarised): 1.9 h on 16 vCPUs (Intel Xeon)."]}}